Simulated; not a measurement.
{"material": "amorphous Hf₅₉La₃₀Ba₁₁ oxide", "family": "amorphous high-κ oxides", "design": {"base": "Hf", "second": "Ba", "second_percent": 11, "third": "La", "third_percent": 30, "fourth": null, "fourth_percent": 0, "nitrogen": 0}, "nominal_atomic_percent": {"Ba": 4.01, "Hf": 21.53, "La": 10.95, "O": 63.5}, "method": "One cell of this glass, which learned potentials quenched from the melt and DFT then relaxed. One cell's values scatter about the glass's. Springs kept the hot anions from pairing. So fast a quench leaves more disorder than a real glass has, and the composition may really crystallise or unmix. VASP then calculated the cells in r²SCAN+rVV10 at one k-point, without spin. A cell counts as relaxed if no force is over 0.15 eV/Å. A learned potential proposes how the ions follow a strain or a field, and directions in which it slides are pinned. That can leave one cell's modulus a fifth too high. The moduli are Voigt's averages, an upper bound. Neighbours are counted within 1.32 times the cation's usual distance to its three nearest anions, and their means are over the cations. The mean bond length averages each kind of bond's median. The formation energy is from the elements' crystals and molecules, whose runs had their own cutoff and k-meshes, with no correction. The electrons' responses are plain r²SCAN's. The spectrum is of independent electrons on a finer mesh, with the empty bands raised by HSE06's shift. Tauc's line is fitted where α is 30,000 to 200,000 per cm, and no gap is given where it ends well below the cells' lowest transitions. The index is at 633 nm, from ε∞ in a finite field, with that spectrum's dispersion.", "check_against_measurements": {"summary": "Against measurements on dense films and bulk glasses of oxides and oxynitrides, this method's mean error, and its root-mean-square error in a change, were: density 1% low and 5% (45 cases); Young's modulus 18% low and 21% (29 cases); index 1% high and 3% (34 cases); dielectric constant κ 3% low and 37% (76 cases); Tauc gap 13% low and 23% (31 cases, and 1 with no value). Over amorphous materials of all sorts, they were 1% high and 2% for 50 bond lengths, and 1% high and 13% for 53 coordination numbers. No formation energy or thermal conductivity was compared.", "properties": {"density": {"bar": "met", "least_change_taken_as_resolved": "12%"}, "Young's modulus": {"bar": "missed, with an error in a change of 21% (23% among films), against a bar of 11% and 64% for predicting no change", "least_change_taken_as_resolved": "26%"}, "refractive index": {"bar": "missed, with an error in a change of 4.1% among films, against a bar of 3.5% and 19% for predicting no change", "least_change_taken_as_resolved": "7%"}, "dielectric constant κ": {"bar": "missed, with an error in a change of 37% (45% among films), against a bar of 15% and 90% for predicting no change", "least_change_taken_as_resolved": "57%"}, "Tauc gap": {"bar": "missed, with an error in a change of 23%, against a bar of 9% and 39% for predicting no change", "least_change_taken_as_resolved": "26%"}, "mean bond length": {"bar": "missed, with an error in a change of 2.7% among films, against a bar of 2% and 22% for predicting no change", "least_change_taken_as_resolved": "4%"}, "mean coordination number": {"bar": "missed, with an error in a change of 13% (15% among films), against a bar of 10% and 69% for predicting no change", "least_change_taken_as_resolved": "17%"}}}, "known_limit": "In the comparison with measurements, five of nine films with much La or Zr had a calculated κ of 1.6 to 1.8 times the measured one, though two of LaLuO₃ had a third too little. So a rise in κ that comes from adding either may not be real.", "atoms_in_the_cell": {"Ba": 4, "Hf": 21, "La": 10, "O": 61}, "density_g_per_cm3": 7.991, "youngs_modulus_gpa": 103.521, "mean_coordination": 6.657, "mean_bond_length_angstrom": 2.318, "formation_energy_ev_per_atom": -3.693, "static_dielectric_constant": 19.639, "refractive_index": 2.048, "tauc_gap_ev": 5.327, "bulk_modulus_gpa": 107.17, "shear_modulus_gpa": 38.656, "electronic_dielectric_constant": 4.078, "hse06_gap_between_levels_at_gamma_ev": 5.255, "failures": [], "structure_from_the_learned_potential": {"cubic_cell_side_angstrom": 11.191, "positions_angstrom": {"Ba": [[9.653, 7.746, 0.15], [2.028, 7.795, 2.275], [0.064, 3.594, 4.278], [0.61, 2.824, 0.135]], "Hf": [[6.951, 2.311, 2.993], [6.207, 4.834, 8.399], [9.221, 2.612, 7.978], [9.029, 10.887, 5.072], [6.901, 7.764, 4.237], [4.061, 10.087, 4.479], [4.933, 4.613, 4.351], [4.171, 7.072, 6.963], [1.294, 0.465, 4.906], [1.821, 8.177, 9.435], [4.077, 10.756, 8.256], [5.082, 8.298, 9.987], [8.492, 3.479, 10.998], [9.966, 7.86, 3.934], [1.239, 1.119, 8.056], [7.681, 8.082, 7.367], [2.928, 4.272, 2.248], [3.913, 1.296, 2.431], [8.556, 5.212, 2.522], [2.484, 10.799, 0.168], [1.227, 8.691, 5.852]], "La": [[6.247, 1.184, 6.318], [8.056, 4.717, 5.664], [6.479, 10.16, 1.837], [10.025, 11.189, 1.787], [10.428, 6.127, 8.112], [2.671, 5.067, 9.964], [5.72, 5.734, 1.038], [8.169, 10.793, 9.233], [5.291, 2.163, 10.39], [2.962, 3.591, 6.888]], "O": [[6.0, 7.668, 6.085], [8.376, 10.237, 0.284], [1.358, 10.697, 6.65], [3.244, 8.177, 5.574], [9.305, 5.192, 0.707], [5.278, 6.613, 8.743], [0.611, 7.298, 4.617], [10.004, 4.068, 6.732], [6.057, 7.973, 0.463], [8.133, 7.218, 2.518], [10.503, 9.474, 5.238], [2.683, 5.87, 7.652], [6.706, 4.417, 10.276], [3.592, 8.645, 8.284], [8.001, 1.945, 9.659], [4.201, 5.839, 2.802], [1.986, 9.842, 4.194], [2.14, 2.459, 2.466], [10.463, 1.087, 8.53], [5.327, 8.775, 3.503], [7.19, 3.824, 1.556], [5.971, 1.257, 1.373], [9.732, 3.985, 9.455], [4.498, 3.774, 8.776], [4.398, 10.177, 10.343], [8.536, 7.29, 5.511], [1.36, 9.051, 11.126], [10.696, 0.737, 4.08], [1.145, 2.078, 6.186], [5.054, 5.143, 6.34], [9.488, 2.17, 0.918], [9.976, 5.738, 3.764], [0.787, 0.418, 0.759], [3.392, 1.329, 7.634], [3.4, 1.441, 0.322], [7.249, 3.323, 7.466], [0.722, 6.531, 9.835], [5.448, 0.338, 3.725], [9.228, 8.157, 8.654], [3.534, 10.477, 1.956], [0.766, 8.066, 7.685], [2.137, 10.862, 9.253], [8.171, 9.365, 3.868], [8.079, 0.693, 3.409], [6.549, 9.028, 8.797], [1.491, 5.167, 1.354], [5.833, 0.565, 8.592], [1.583, 2.997, 8.844], [8.645, 1.323, 6.341], [4.023, 4.269, 0.478], [4.713, 10.474, 6.32], [7.952, 10.016, 6.622], [2.935, 4.286, 4.501], [3.359, 7.244, 10.565], [6.258, 3.059, 4.851], [7.838, 5.989, 7.767], [6.663, 5.686, 3.804], [3.162, 0.89, 4.356], [10.651, 8.724, 2.296], [8.592, 3.482, 3.663], [4.831, 3.147, 2.84]]}}, "structure_relaxed_by_dft": {"cubic_cell_side_angstrom": 11.145, "positions_angstrom": {"Ba": [[9.62, 7.761, 0.188], [2.012, 7.753, 2.317], [0.068, 3.634, 4.237], [0.627, 3.035, 0.147]], "Hf": [[6.972, 2.304, 2.95], [6.187, 4.794, 8.332], [9.231, 2.613, 7.931], [9.026, 10.873, 4.993], [6.843, 7.724, 4.182], [4.041, 10.032, 4.427], [4.956, 4.578, 4.33], [4.13, 7.017, 6.903], [1.34, 0.509, 4.884], [1.77, 8.258, 9.453], [4.143, 10.595, 8.202], [5.038, 8.217, 9.981], [8.455, 3.481, 10.93], [9.898, 7.841, 3.938], [1.253, 1.044, 8.087], [7.612, 8.111, 7.287], [2.836, 4.256, 2.351], [3.946, 1.302, 2.422], [8.519, 5.209, 2.487], [2.48, 10.78, 0.174], [1.201, 8.67, 5.845]], "La": [[6.288, 1.114, 6.271], [8.056, 4.733, 5.624], [6.544, 10.131, 1.835], [10.097, 0.067, 1.706], [10.363, 6.131, 8.125], [2.761, 5.115, 9.711], [5.61, 5.629, 1.015], [8.257, 10.724, 9.148], [5.278, 2.055, 10.259], [2.998, 3.436, 6.809]], "O": [[5.933, 7.624, 6.029], [8.402, 10.218, 0.269], [1.364, 10.655, 6.62], [3.213, 8.141, 5.531], [9.26, 5.214, 0.659], [5.069, 6.454, 8.801], [0.583, 7.262, 4.619], [9.996, 4.116, 6.725], [6.099, 7.84, 0.433], [8.152, 7.224, 2.509], [10.433, 9.43, 5.256], [2.639, 5.756, 7.43], [6.632, 4.335, 10.225], [3.546, 8.537, 8.248], [8.022, 1.929, 9.605], [4.142, 5.816, 2.831], [1.957, 9.826, 4.186], [2.143, 2.377, 2.511], [10.42, 1.029, 8.496], [5.283, 8.725, 3.435], [7.178, 3.834, 1.531], [5.997, 1.253, 1.334], [9.725, 3.993, 9.41], [4.507, 3.677, 8.677], [4.396, 10.12, 10.338], [8.458, 7.29, 5.5], [1.272, 9.059, 0.043], [10.696, 0.731, 4.029], [1.133, 2.053, 6.222], [5.119, 5.1, 6.317], [9.486, 2.247, 0.943], [9.828, 5.72, 3.864], [0.787, 0.575, 0.514], [3.407, 1.224, 7.705], [3.433, 1.434, 0.335], [7.279, 3.307, 7.43], [0.733, 6.519, 9.824], [5.474, 0.327, 3.693], [9.107, 8.278, 8.633], [3.457, 10.457, 1.995], [0.736, 8.053, 7.691], [2.124, 10.62, 9.202], [8.091, 9.336, 3.869], [8.1, 0.673, 3.309], [6.342, 8.97, 8.64], [1.192, 5.127, 1.938], [5.887, 0.51, 8.527], [1.605, 2.94, 8.831], [8.689, 1.338, 6.281], [3.75, 4.333, 0.492], [4.723, 10.383, 6.268], [7.867, 10.052, 6.556], [2.979, 4.189, 4.528], [3.276, 7.298, 10.594], [6.258, 3.022, 4.811], [7.757, 6.035, 7.773], [6.648, 5.662, 3.724], [3.231, 0.91, 4.403], [10.595, 8.759, 2.332], [8.581, 3.461, 3.625], [4.844, 3.166, 2.776]]}}, "run_times": ["melt and quench on the learned potential PET-MAD-S 1.6 (with VASP's single points, to correct its pressure), 6 runs (96 to 104 atoms): 7,133 to 7,769 s each on 4 vCPUs (AMD EPYC).", "r²SCAN+rVV10 relaxation in VASP, 6 runs (96 to 104 atoms): 757 to 6,359 s each on 16 vCPUs (AMD EPYC, Intel Xeon).", "r²SCAN response to a field in VASP, 4 runs (96 to 104 atoms): 2,568 to 5,658 s each on 16 vCPUs (AMD EPYC, Intel Xeon).", "r²SCAN+rVV10 force constants in VASP, 4 runs (96 to 104 atoms): 1,052 to 3,047 s each on 16 vCPUs (AMD EPYC).", "r²SCAN+rVV10 elastic constants in VASP, 6 runs (96 to 104 atoms): 1,644 to 4,423 s each on 16 vCPUs (AMD EPYC, Intel Xeon).", "HSE06 levels in VASP, 4 runs (96 to 104 atoms): 390 to 535 s each on 16 vCPUs (AMD EPYC).", "r²SCAN optical spectrum in VASP, 4 runs (96 to 104 atoms): 1,054 to 1,636 s each on 16 vCPUs (AMD EPYC, Intel Xeon).", "r²SCAN response to a field in VASP (again, by damped steps, as the Born charges had missed their sum rule) (96 atoms): 5,045 s on 16 vCPUs (AMD EPYC)."]}